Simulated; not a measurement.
{"formula": "Cd4TeSeS2", "space_group": "I-42m", "property": "phonon spectrum", "method": {"name": "harmonic phonons by finite displacements in r²SCAN+rVV10", "program": "The DFT code for the forces and phonopy 4.13 for the interpolation, with our own scripts for the force constants and sums", "known_error": "In our tests of r²SCAN on insulators without moments, the highest optical frequency at Γ, without any longitudinal shift, was typically 1.3% from the measured one (91 crystals) and the entropy at 298 K 1.2% (62), with nine in ten within about 6 and 4%, but one soft polar mode was 30% too low."}, "notes": ["The force constants are from frozen waves at 4 distinct wavevectors, on a superlattice that is at least 12 Å across.", "The LO–TO splitting is from Born charges and ε∞ found by perturbation theory with r²SCAN.", "The optical frequencies at Γ are without the shift of the longitudinal modes.", "The sums over the modes are given whether or not the crystal survives to each temperature, and leave out anharmonicity and thermal expansion.", "An instability between the calculated wavevectors could be missed, as could a weak one to a uniform strain.", "The Debye temperature is that of a Debye spectrum with the same mean frequency, and can lie far from the usual one, which rests on the sound waves.", "The dispersion's lines are in the reciprocal axes of the conventional cell, and run from Γ up to the wave that doubles the primitive cell. A point with * is interpolated, which is least sure for the lowest branches, and can make a real mode imaginary. At ζ = 0 the longitudinal modes have their shift for that direction.", "Wavevectors q are in the reciprocal axes of the conventional cell.", "The values leave out spin–orbit coupling.", "The remaining notes are on the crystal's structure and ground state.", "Without spin–orbit coupling, a narrow gap in r²SCAN+rVV10 of a compound of Sb, Te, Hg or Tl can be too wide as well as too narrow.", "With spin–orbit coupling a gap in r²SCAN+rVV10 is usually too narrow, so it needn't be nearer the real one than the gap without."], "values": {"has_imaginary_modes": false, "highest_frequency_cm-1": 282, "optical_frequencies_at_gamma_cm-1": [43, 43, 52, 52, 60, 65, 128, 131, 141, 153, 153, 153, 178, 178, 185, 243, 246, 246, 261, 271, 271], "highest_longitudinal_frequency_at_gamma_cm-1": 278, "frequencies_at_zone_boundary_cm-1": {"q = (1/2, 1/2, 0)": [31, 31, 33, 36, 36, 42, 54, 61, 111, 112, 123, 128, 155, 157, 157, 182, 185, 185, 244, 246, 251, 256, 268, 281], "q = (0, 0, 1)": [32, 32, 40, 42, 42, 45, 46, 46, 83, 100, 141, 142, 154, 154, 164, 181, 181, 199, 247, 247, 257, 266, 266, 273], "q = (1/2, 0, 1/2)": [37, 37, 42, 46, 51, 51, 60, 62, 97, 99, 122, 127, 155, 155, 162, 182, 184, 190, 248, 249, 264, 264, 268, 271]}, "dispersion_cm-1": {"(ζ, 0, 0)": {"ζ = 0": [0, 0, 0, 43, 43, 52, 52, 60, 65, 128, 131, 141, 153, 153, 159, 178, 185, 189, 243, 246, 261, 271, 271, 278], "ζ = 1/4*": [22, 28, 43, 46, 48, 48, 54, 58, 63, 125, 125, 136, 153, 155, 160, 180, 185, 189, 242, 255, 256, 269, 269, 276], "ζ = 1/2*": [35, 39, 40, 43, 50, 58, 59, 61, 90, 108, 115, 132, 153, 157, 162, 182, 187, 188, 248, 250, 264, 265, 265, 273], "ζ = 3/4*": [36, 38, 39, 45, 48, 49, 51, 54, 89, 105, 125, 137, 154, 159, 161, 181, 184, 192, 250, 254, 257, 265, 268, 268], "ζ = 1": [32, 32, 40, 42, 42, 45, 46, 46, 83, 100, 141, 142, 154, 154, 164, 181, 181, 199, 247, 247, 257, 266, 266, 273]}, "(ζ, ζ, 0)": {"ζ = 0": [0, 0, 0, 43, 43, 52, 52, 60, 65, 128, 131, 141, 153, 153, 159, 178, 185, 189, 243, 246, 261, 271, 271, 278], "ζ = 1/8*": [15, 21, 34, 43, 48, 50, 51, 58, 64, 127, 128, 139, 153, 154, 159, 179, 185, 189, 244, 246, 258, 269, 271, 279], "ζ = 1/4*": [26, 39, 41, 42, 47, 52, 56, 59, 68, 123, 126, 133, 154, 155, 159, 181, 184, 189, 247, 248, 252, 262, 271, 281], "ζ = 3/8*": [32, 34, 37, 39, 44, 47, 51, 59, 92, 122, 125, 128, 155, 155, 158, 182, 184, 188, 246, 247, 253, 254, 269, 282], "ζ = 1/2": [31, 31, 33, 36, 36, 42, 54, 61, 111, 112, 123, 128, 155, 157, 157, 182, 185, 185, 244, 246, 251, 256, 268, 281]}, "(0, 0, ζ)": {"ζ = 0": [0, 0, 0, 43, 43, 52, 52, 60, 65, 128, 131, 141, 153, 153, 162, 178, 178, 195, 246, 246, 261, 271, 271, 272], "ζ = 1/4*": [12, 12, 24, 43, 43, 51, 51, 57, 62, 130, 133, 137, 153, 153, 163, 178, 178, 195, 246, 246, 260, 270, 270, 272], "ζ = 1/2*": [22, 22, 44, 44, 46, 48, 48, 52, 55, 125, 136, 136, 154, 154, 164, 179, 179, 197, 247, 247, 259, 268, 268, 272], "ζ = 3/4*": [29, 29, 43, 43, 43, 46, 46, 48, 70, 111, 140, 141, 154, 154, 164, 180, 180, 198, 247, 247, 258, 266, 266, 272], "ζ = 1": [32, 32, 40, 42, 42, 45, 46, 46, 83, 100, 141, 142, 154, 154, 164, 181, 181, 199, 247, 247, 257, 266, 266, 273]}}, "density_of_states": {"bin_width_cm-1": 20, "percent_of_modes": [0, 10, 22, 2, 2, 5, 9, 10, 3, 12, 0, 0, 13, 11, 0]}, "mean_frequency_cm-1": 142, "mean_frequency_by_element_cm-1": {"Cd": 98, "Te": 114, "Se": 150, "S": 239}, "debye_temperature_of_the_mean_frequency_K": 272, "widest_gap_cm-1": 43, "branch_groups": [{"branches": 12, "range_cm-1": [0, 142], "kinetic_energy_percent": {"Cd": 77, "Te": 11}}, {"branches": 3, "range_cm-1": [153, 164], "kinetic_energy_percent": {"Te": 55, "Cd": 43}}, {"branches": 3, "range_cm-1": [178, 199], "kinetic_energy_percent": {"Se": 70, "Cd": 28}}, {"branches": 6, "range_cm-1": [242, 282], "kinetic_energy_percent": {"S": 89}}], "zero_point_energy_meV_per_atom": 26.3, "vibrational_free_energy_meV_per_atom": {"50 K": 25, "100 K": 18, "200 K": -8, "298 K": -46, "600 K": -203, "1000 K": -472}, "vibrational_entropy_J_per_K_mol_atoms": {"50 K": 8.2, "100 K": 17.8, "200 K": 31.8, "298 K": 41.0, "600 K": 57.9, "1000 K": 70.6}, "isochoric_heat_capacity_J_per_K_mol_atoms": {"50 K": 10.4, "100 K": 17.4, "200 K": 22.4, "298 K": 23.7, "600 K": 24.6, "1000 K": 24.8}, "isochoric_specific_heat_at_298_K_J_per_g_K": 0.263, "mean_on_site_force_constant_N_per_m": {"Cd": 89, "Te": 121, "Se": 122, "S": 115}, "rms_displacement_along_one_axis_at_298_K_Å": {"Cd": 0.144, "Te": 0.128, "Se": 0.127, "S": 0.124}, "rms_displacement_along_one_axis_at_0_K_Å": {"Cd": 0.048, "Te": 0.042, "Se": 0.046, "S": 0.054}, "rms_displacement_by_axis_at_298_K_Å": {"Cd": {"c": 0.145, "perpendicular to c": 0.144}, "Te": {"c": 0.125, "perpendicular to c": 0.129}, "Se": {"c": 0.121, "perpendicular to c": 0.13}, "S": {"c": 0.128, "perpendicular to c": 0.123}}}, "structure": {"cell": {"a": 6.09, "c": 12.104}, "sites": [["Cd", "8i", 0.2392, 0.2392, 0.3644], ["Te", "2a", 0, 0, 0], ["Se", "2b", 0, 0, 0.5], ["S", "4d", 0, 0.5, 0.25]], "relaxed_in": "r²SCAN+rVV10", "starting_structure": "a calculated one from the Alexandria database"}, "ground_state": {"method": "r²SCAN+rVV10", "program": "dft", "energy_above_hull_meV_per_atom": 24, "magnetic_order": "none"}, "notes_on_the_results": {"notes": ["The zone's boundary is listed only where a wave doubles the cell. The softest mode there has 64% of its kinetic energy on Cd, 21% on Te and 11% on Se."]}, "run_times": {"this_property": ["r²SCAN+rVV10 single point (8 atoms, 128 k-points): 24 s on 4 vCPUs (AMD EPYC).", "r²SCAN+rVV10 single point, 35 runs: from 10 s (8 atoms, 128 k-points) to 33 s (16 atoms, 64 k-points) on 16 vCPUs (AMD EPYC), summing to 12 min.", "r²SCAN DFPT permittivity and Born charges with their ground state (8 atoms, 5×5×5 k-mesh, 8×8×8 k-mesh for the density and further k-points of its own for the field's response): 65 s on 16 vCPUs (AMD EPYC).", "phonopy, phonon spectrum and thermal properties from given force constants (8 atoms): 2 s on 4 vCPUs (Intel Xeon).", "phonopy, phonon density of states from given force constants (8 atoms): 1 s on 4 vCPUs (Intel Xeon).", "phonopy, phonon dispersion from given force constants (8 atoms): 1 s on 4 vCPUs (Intel Xeon).", "Together these used 3.5 vCPU-hours."]}}